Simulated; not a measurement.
{"subject": "Diffusion of one Rh adatom on bare NiSi(010), in the setting Pnma, whose b is the shortest axis", "series": ["Adatoms on bare NiSi(010), in the setting Pnma, whose b is the shortest axis, in which the adatom changes", "Rh adatoms on bare faces of compounds and semiconductors, in which the substrate changes"], "substrate": "The cell has Ni₄₀Si₄₀ and one adatom, in 10.18 × 11.09 Å at 90°, and is 22.1 Å high. The slab was cut from the bulk crystal, with 5 atomic layers. The lowest 2 are held at the bulk's places. Its lattice constants are r²SCAN+rVV10's. This five-layer slab takes a (1×2) distortion of up to 0.5 Å, which is calculated and not a measured one, and an adsorbate can change it. So a structure in which the slab's atoms have moved far can count some of that gain as binding. The clean slab was relaxed in each semilocal method, also from one random shake, which found nothing lower by over 0.02 eV.", "method": {"r²SCAN+rVV10": "Plane-wave PAW in the DFT code, with a cutoff of 510 eV (the middle of a smooth one), 3 × 3 k-points centred on Γ, Gaussian smearing of 0.15 eV extrapolated to zero, and a dipole correction. Spin is collinear, with a free moment. Each site and saddle is converged to 0.03 eV/Å on DFT's own forces, and each saddle's DFT curvature along its path is negative or nearly zero, unless a doubt says otherwise. Forces had an SCF tolerance of 1e-6 eV an atom, which is looser than the default. Each energy had the default, and the program's search for lower electronic states.", "rev-vdW-DF2": "Converged in the same way in the same cell, with a cutoff of 420 eV. Its points began at r²SCAN+rVV10's, and it had no search of its own for other sites or paths.", "RPBE": "Converged in the same way in the same cell, with a cutoff of 420 eV. Its points began at r²SCAN+rVV10's, and it had no search of its own for other sites or paths.", "search": "The learned potential PET-OMat-S v1.0.0 and then PET-MAD-S v1.6.0, corrected to this case's 71 r²SCAN+rVV10 points, proposed the structures. From 25 unlike places it found 6 sites and traced 18 paths between sites. Exchange with the surface's atoms isn't covered. Every energy here is DFT's, but which sites a saddle joins, and the stability of each point in other directions, rest on that corrected potential.", "left_out": "The energies have no zero-point or thermal part, and no spin–orbit coupling. The cell is neutral, and the surface has no defects but those named."}, "known_errors": ["Against 87 measured barriers on flat faces, mostly of metals, r²SCAN+rVV10's median error is 26% (0.08 eV), more often too high than too low, which misses our mark of 20%. Between cases that share an adatom or a substrate and differ by over 0.1 eV, it has the right order in 169 of 186 pairs, with a mean error of 47% of the mean difference. The measurements have errors too, and those of different laboratories sometimes differ severalfold. Only 9 of them aren't on metals (Ge(001), Si(001), TiO2(110), graphene), and there the median error is 31% (0.09 eV), or 26% in PBEsol.", "Against 26 measured adsorption energies of metal atoms, nearly all on metals, r²SCAN+rVV10's median error is 26% (0.53 eV; always guessing the measured median gives 15%), and it binds too strongly in 21. That misses our mark of 10%.", "A harder search from other starts, begun on another potential, was made for 19 random cases of this sort (4 slower ones, on the less symmetric faces above all, had not ended, and may do worse). It changed 1 of 18 barriers by over 0.03 eV (+0.12 eV), and 3 more had a value in only one of the searches. Rearranged structures are only met by chance, and it met one over 0.1 eV below the usual search's lowest in 4 of those cases. In one its lowest site was 0.1 eV (3%) lower.", "Thicker or wider slabs of this sort weren't tried with an adatom."], "meanings": "An adsorption energy is from the clean slab and the free atom, and is negative where the atom binds. A barrier for hopping is the highest saddle on the lowest route that was found from the adatom's lowest site to a copy of it, less that site's energy. A structure counts as rearranged, and not as a site, if an atom of the slab has left its place, or if the adatom lies over 2 Å below where it would touch the slab from above (by covalent radii).", "doubts": ["Some of these results are doubtful; see the notes after them."], "energies_eV": {"barrier for hopping, in the easiest direction": {"r²SCAN+rVV10": 1.349, "rev-vdW-DF2": 1.222, "RPBE": 1.12}, "barrier for hopping, in any other direction": {"r²SCAN+rVV10": 3.013, "rev-vdW-DF2": 2.778, "RPBE": 2.611}, "adsorption energy": {"r²SCAN+rVV10": -6.846, "rev-vdW-DF2": -6.996, "RPBE": -6.025}}, "agreement_between_methods": ["The barrier for hopping spans 0.229 eV among these 3 methods, or 19% of their mean size.", "The adsorption energy spans 0.971 eV among these 3 methods, or 15% of their mean size.", "They agree on the sign of each energy that more than one of them gives."], "rates_per_second": {"about": "At 25, 100, 250 and 400 °C, for crossing one copy of that saddle from the site that its barrier counts from, by transition-state theory with no tunnelling or recrossing. Every method takes r²SCAN+rVV10's prefactors, which treat the adatom alone, on a held slab, as a quantum harmonic oscillator. The prefactors haven't been checked against measurements, and an error of 0.1 eV in a barrier changes a rate 49-fold at 25 °C and 5.6-fold at 400 °C.", "hopping, in the easiest direction": {"prefactor": "4.7e12, 4.6e12, 4.6e12, 4.6e12 (from vibrations of 4.7, 5.3 and 5.8 THz at the site, and 5.4 and 5.7 THz across the saddle)", "r²SCAN+rVV10": "7.4e-11, 2.8e-6, 4.7e-1, 3.7e2", "rev-vdW-DF2": "1.0e-8, 1.5e-4, 7.8e0, 3.3e3", "RPBE": "5.5e-7, 3.5e-3, 7.5e1, 1.9e4", "fastest_over_slowest": "7.4e3, 1.2e3, 1.6e2, 52"}, "hopping, in any other direction": {"prefactor": "7.5e12, 7.4e12, 7.3e12, 7.3e12 (from vibrations of 4.7, 5.3 and 5.8 THz at the site, and 3.3 and 6.0 THz across the saddle)", "r²SCAN+rVV10": "8.8e-39, 1.5e-28, 6.9e-17, 2.0e-10", "rev-vdW-DF2": "8.3e-35, 2.2e-25, 1.3e-14, 1.2e-8", "RPBE": "5.5e-32, 4.0e-23, 5.2e-13, 2.1e-7", "fastest_over_slowest": "6.2e6, 2.7e5, 7.5e3, 1.0e3"}}, "routes_in_r²SCAN+rVV10": {"barrier for hopping, in the easiest direction": "On the corrected potential the route has 4 moves, of 1.4, 2.2, 1.4 and 2.2 Å, and advances by (5.1, 0.0) Å.", "barrier for hopping, in any other direction": "On the corrected potential the route has 6 moves, of 1.4, 2.7, 3.1, 2.6, 2.7 and 2.2 Å, and advances by (5.1, 11.1) Å."}, "sites_and_saddles_in_r²SCAN+rVV10": {"lowest site": {"nearest_neighbours_A": "2 Si at 2.31, 1 Si at 2.32, 1 Ni at 2.54, 1 Ni at 2.61, 1 Si at 2.66, 1 Ni at 2.69", "height_over_the_clean_slab's_outermost_atom_A": 0.54, "most_displaced_atom_of_the_slab": "Ni, by 0.46 Å", "adatom's_Bader_charge_e": -0.91, "adatom's_Hirshfeld_moment_muB": 0.0, "change_in_the_work_function_eV": 0.05, "atoms_around_the_adatom_A": "Rh 0.00 0.00 0.00; Si -2.24 0.35 -0.45; Si 0.32 -2.24 -0.48; Si -0.17 1.14 -2.02; Ni 1.15 2.25 -0.32; Ni 1.30 -0.69 -2.15; Si 2.57 0.48 -0.49; Ni -1.27 -1.25 -2.01; Ni -1.32 2.57 -0.60; Ni -1.40 -3.69 -0.59; Si 2.17 -2.85 -2.04; Si 2.12 2.84 -2.22"}, "saddle of the hop in the easiest direction": {"energy_over_the_lowest_site_eV": 1.349, "nearest_neighbours_A": "1 Si at 2.19, 1 Si at 2.20", "height_over_the_clean_slab's_outermost_atom_A": 1.38, "most_displaced_atom_of_the_slab": "Si, by 0.51 Å", "adatom's_Bader_charge_e": -0.99, "adatom's_Hirshfeld_moment_muB": 0.0, "change_in_the_work_function_eV": -0.08, "adatom's_rough_share_of_the_motion_along_the_path": 0.93, "atoms_around_the_adatom_A": "Rh 0.00 0.00 0.00; Si 1.24 -1.09 -1.43; Si -1.47 0.91 -1.37; Ni -0.57 -2.48 -1.41; Ni -0.46 -0.39 -3.04; Ni 1.95 2.30 -1.43; Ni -0.60 3.03 -1.46; Si 0.41 1.78 -3.01; Ni 2.10 0.25 -3.08; Si 3.72 0.90 -1.38; Ni 2.01 -3.20 -1.52; Si -2.12 -1.94 -2.98"}, "saddle of the hop in another direction": {"energy_over_the_lowest_site_eV": 3.013, "nearest_neighbours_A": "1 Si at 2.23, 1 Ni at 2.40, 1 Ni at 2.42", "height_over_the_clean_slab's_outermost_atom_A": 1.64, "most_displaced_atom_of_the_slab": "Ni, by 0.35 Å", "adatom's_Bader_charge_e": -0.49, "adatom's_Hirshfeld_moment_muB": 0.2, "cell's_moment_muB": 0.2, "change_in_the_work_function_eV": -0.28, "adatom's_rough_share_of_the_motion_along_the_path": 0.57, "atoms_around_the_adatom_A": "Rh 0.00 0.00 0.00; Si 0.46 -1.57 -1.51; Ni -1.39 -0.39 -1.92; Ni 1.53 0.70 -1.74; Si -1.82 1.84 -1.55; Si -0.13 0.75 -3.31; Si 0.66 3.05 -1.64; Si 2.39 -1.05 -3.07; Ni -3.75 0.55 -1.72"}, "other site 1": {"energy_over_the_lowest_site_eV": 0.086, "nearest_neighbours_A": "1 Si at 2.31, 1 Si at 2.32, 1 Si at 2.33, 1 Si at 2.38, 1 Ni at 2.59, 1 Ni at 2.70", "height_over_the_clean_slab's_outermost_atom_A": 0.55, "most_displaced_atom_of_the_slab": "Ni, by 1.25 Å, with its neighbours 1 Si at 2.20, 1 Si at 2.24, 1 Si at 2.33, 1 Ni at 2.50, 1 Si at 2.56, 1 Si at 2.57, 1 Ni at 2.62, 1 Ni at 2.69 Å", "adatom's_Bader_charge_e": -0.98, "adatom's_Hirshfeld_moment_muB": 0.0, "change_in_the_work_function_eV": 0.0, "atoms_around_the_adatom_A": "Rh 0.00 0.00 0.00; Si -2.22 -0.37 -0.54; Si 0.03 -1.35 -1.89; Si 0.31 2.26 -0.47; Si 2.19 -0.88 -0.29; Ni 1.36 0.69 -2.09; Ni -1.26 1.31 -2.00; Ni -1.33 -2.62 -0.57; Ni 1.25 -3.01 -0.37; Si 2.20 2.87 -2.05"}, "other site 2": {"energy_over_the_lowest_site_eV": 1.065, "nearest_neighbours_A": "1 Si at 2.22, 1 Si at 2.24, 1 Ni at 2.45", "height_over_the_clean_slab's_outermost_atom_A": 1.36, "most_displaced_atom_of_the_slab": "Si, by 0.45 Å", "adatom's_Bader_charge_e": -0.93, "adatom's_Hirshfeld_moment_muB": 0.0, "change_in_the_work_function_eV": -0.1, "atoms_around_the_adatom_A": "Rh 0.00 0.00 0.00; Si -0.74 -1.64 -1.29; Si 1.80 0.41 -1.26; Ni 0.07 1.95 -1.47; Ni 0.19 -0.27 -2.98; Si -3.22 0.41 -1.30; Si -1.49 1.27 -2.97; Ni -2.44 2.56 -1.41; Ni -2.34 -0.92 -2.96; Ni 2.63 2.54 -1.48; Si 1.07 -2.44 -2.95; Ni 0.06 -3.77 -1.49; Ni 2.73 -0.91 -2.93"}}, "clean_surface": {"work_function_eV": {"r²SCAN+rVV10": 4.83, "rev-vdW-DF2": 4.97, "RPBE": 4.65}, "top_layer's_d_band_centre_from_the_Fermi_level_eV": {"r²SCAN+rVV10": {"Ni": -1.93}}}, "free_atom": {"moment_muB": {"r²SCAN+rVV10": 3.0, "rev-vdW-DF2": 3.0, "RPBE": 3.0}}, "notes_on_the_results": {"doubts": ["At the saddle of the hop in the easiest direction an atom far from the adatom has moved by 0.5 Å, so its energy probably depends on the cell's size.", "At the other site 2 an atom far from the adatom has moved by 0.4 Å, so its energy probably depends on the cell's size."]}, "run_times": ["r²SCAN+rVV10 relaxation of a clean slab (80 atoms): 416 s on 16 vCPUs (AMD EPYC).", "search for sites and paths on the learned potential PET-OMat-S v1.0.0 (81 atoms): 660 s on 8 vCPUs (AMD EPYC).", "r²SCAN+rVV10 single points that steer the search in the DFT code, 18 runs (81 atoms): 115 to 760 s each on 16 vCPUs (AMD EPYC, AMD EPYC 9755, Intel Xeon, Intel Xeon 6975P-C).", "search for sites and paths on the learned potential PET-MAD-S v1.6.0, corrected to the DFT points so far, 8 runs (81 atoms): 362 to 2,564 s each on 8 vCPUs (AMD EPYC).", "r²SCAN+rVV10 points that settle a minimum, and its search for lower states, in the DFT code, 5 runs (81 atoms): 435 to 749 s each on 16 vCPUs (AMD EPYC, Intel Xeon 6975P-C).", "r²SCAN+rVV10 points that settle a saddle, and its search for lower states, in the DFT code, 7 runs (81 atoms): 662 to 1,638 s each on 16 vCPUs (AMD EPYC, Intel Xeon, Intel Xeon 6975P-C).", "r²SCAN+rVV10 single point of a clean slab, with the search for lower states, in the DFT code (80 atoms): 361 s on 16 vCPUs (AMD EPYC).", "r²SCAN+rVV10 states of a free atom in the DFT code (1 atoms): 51 s on 8 vCPUs (AMD EPYC).", "r²SCAN+rVV10 single points for the adatom's vibrations in the DFT code, 3 runs (81 atoms): 311 to 1,714 s each on 16 vCPUs (Intel Xeon).", "rev-vdW-DF2 relaxation of a clean slab, 2 runs (80 atoms): 69 to 359 s each on 16 vCPUs (AMD EPYC).", "rev-vdW-DF2 single point of a clean slab, with the search for lower states, in the DFT code (80 atoms): 268 s on 16 vCPUs (AMD EPYC).", "rev-vdW-DF2 states of a free atom in the DFT code (1 atoms): 26 s on 8 vCPUs (AMD EPYC).", "rev-vdW-DF2 points that settle a minimum, and its search for lower states, in the DFT code, 3 runs (81 atoms): 531 to 697 s each on 16 vCPUs (AMD EPYC, Intel Xeon).", "rev-vdW-DF2 points that settle a saddle, and its search for lower states, in the DFT code, 4 runs (81 atoms): 455 to 595 s each on 16 vCPUs (AMD EPYC, Intel Xeon, Intel Xeon 6975P-C).", "RPBE relaxation of a clean slab, 2 runs (80 atoms): 72 to 284 s each on 16 vCPUs (AMD EPYC).", "RPBE single point of a clean slab, with the search for lower states, in the DFT code (80 atoms): 242 s on 16 vCPUs (AMD EPYC).", "RPBE states of a free atom in the DFT code (1 atoms): 13 s on 8 vCPUs (AMD EPYC).", "RPBE points that settle a minimum, and its search for lower states, in the DFT code, 3 runs (81 atoms): 257 to 726 s each on 16 vCPUs (AMD EPYC, AMD EPYC 9755, Intel Xeon 6975P-C).", "RPBE points that settle a saddle, and its search for lower states, in the DFT code, 4 runs (81 atoms): 431 to 1,414 s each on 16 vCPUs (AMD EPYC, AMD EPYC 9755, Intel Xeon Platinum 8488C)."]}